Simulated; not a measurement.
{"formula": "K2Hf3OF12", "space_group": "R-3m", "property": "elastic stiffness", "method": {"name": "r²SCAN, from the stresses under strains of about 1% with the atoms relaxed, at 0 K", "program": "dft", "known_error": "In our tests of r²SCAN on semiconductors and insulators without moments, the bulk modulus was typically 6% from the measured one (167 crystals), and the shear modulus 4%, mostly too high (57)."}, "notes": ["The constants are the independent ones, in Voigt's notation, with x along a and y in the plane of a and b.", "The first three moduli are a polycrystal's, as Hill's means of Reuss's and Voigt's bounds, and they give the sound speeds and the Debye temperature. The hydrostatic bulk modulus is a single crystal's, in the limit of zero pressure. The minimum conductivity is Cahill's estimate of what vibrations alone would carry in the same solid fully disordered, at high temperature, and isn't the crystal's.", "An elastically stable crystal can still have unstable vibrations.", "The values leave out spin–orbit coupling.", "The remaining notes are on the crystal's structure and ground state.", "The gap of a halide in r²SCAN is typically 25 to 35% too narrow, by our tests."], "values": {"bulk_modulus_GPa": 65.4, "shear_modulus_GPa": 39.4, "young_modulus_GPa": 98.4, "poisson_ratio": 0.25, "elastically_stable": true, "elastic_constants_GPa": {"C11": 179, "C12": 66.5, "C13": 24.9, "C33": 72.8, "C44": 26.1, "C14": -2.2}, "density_g_per_cm3": 5.87, "hydrostatic_bulk_modulus_GPa": 57.0, "bulk_modulus_bounds_GPa": [57.0, 73.8], "shear_modulus_bounds_GPa": [36.0, 42.7], "universal_anisotropy_index": 1.2, "bulk_over_shear_modulus": 1.66, "young_moduli_along_x_y_z_GPa": [151, 151, 67.8], "linear_compressibilities_along_x_y_z_per_TPa": [2.88, 2.88, 11.8], "longitudinal_sound_speed_km_per_s": 4.48, "transverse_sound_speed_km_per_s": 2.59, "mean_sound_speed_km_per_s": 2.87, "debye_temperature_K": 360, "minimum_lattice_thermal_conductivity_W_per_m_K": 0.95}, "structure": {"cell": {"a": 7.648, "c": 28.713}, "sites": [["K", "3a", 0, 0, 0], ["K", "3b", 0, 0, 0.5], ["K", "6c", 0, 0, 0.1378], ["Hf", "18h", 0.1513, 0.8487, 0.2711], ["O", "6c", 0, 0, 0.2862], ["F", "18f", 0.3493, 0, 0], ["F", "18h", 0.1118, 0.8882, 0.5921], ["F", "18h", 0.1445, 0.8555, 0.2023], ["F", "18h", 0.1619, 0.8381, 0.9233]], "relaxed_in": "r²SCAN", "starting_structure": "a measured one from the Crystallography Open Database"}, "ground_state": {"method": "r²SCAN", "program": "dft", "energy_above_hull_meV_per_atom": 0, "magnetic_order": "none"}, "run_times": {"this_property": ["r²SCAN relaxation in a fixed cell for the elastic constants, 5 runs (36 atoms, 49 k-points): from 24 s (2 steps) to 34 s (5 steps) on 16 vCPUs, summing to 2.5 min."]}}